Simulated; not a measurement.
{"formula": "Sr3Al3Ge2SbO14", "space_group": "P321", "property": "point defect", "of": {"defect": "Li on Sr's site"}, "method": {"name": "r²SCAN supercell at one k-point, searched from several starting structures in PBEsol, corrected for its size, and set against HSE06's band edges", "program": "VASP 6.6.1, with our DFT code for the band edges and the permittivity, and pydefect 0.10.1 for the correction", "known_error": "Twenty-four acceptors' levels were 0.26 eV from measured ones on average, and mostly too deep, and localised holes were up to 0.8 eV too deep; formation energies were 0.5 eV off for Schottky and Frenkel pairs, nearly all in halides, and a like calculation of neutral oxygen vacancies was 0.8 eV off."}, "notes": ["Charges from +1 to −1 were calculated, in a supercell of 69 atoms whose images lie 9.7 Å apart. There, at one mean-value k-point, away from Γ, VASP relaxed eleven defect structures with PBEsol, and then, with r²SCAN, the best at each charge that the defect held. A relaxation stops, often at its first step in the second functional, once it is predicted to gain under 4 meV more in the first or 8 meV in the second, and that gain is counted. One that runs out of steps may have up to 50 meV left. The size correction (after Kumagai and Oba) uses a static permittivity of 9.5 to 12.5 by axis.", "The remaining notes are on the crystal's structure and ground state.", "The gap in r²SCAN is typically 20 to 30% too narrow, by our tests."], "caution": "Some of these results are doubtful; see the notes after them.", "structure": {"cell": {"a": 8.311, "c": 5.051}, "sites": [["Sr", "3e", 0.4259, 0, 0], ["Al", "3f", 0.7512, 0, 0.5], ["Ge", "2d", "1/3", "2/3", 0.4771], ["Sb", "1a", 0, 0, 0], ["O", "2d", "1/3", "2/3", 0.8167], ["O", "6g", 0.0968, 0.2195, 0.7633], ["O", "6g", 0.1586, 0.6998, 0.334]], "relaxed_in": "r²SCAN", "starting_structure": "a calculated one from the Materials Cloud three-dimensional crystals database, as copied in the data set Massive Atomic Diversity"}, "values": {"host_band_gap_eV": 5.47, "stable_charges": [0, -1], "further_charges_may_be_stable": true, "transition_levels": [{"charges": "0/-1", "above_valence_band_eV": 1.71, "below_conduction_band_eV": 3.76, "kind": "hole localised at the defect"}], "formation_energy_with_fermi_level_at_valence_band_top_eV": {"0": 2.28, "-1": 3.99}, "formation_energy_with_fermi_level_in_mid_gap_eV": 1.25, "growth_for_these_energies": {"favours_the_defect": "most", "chemical_potentials_from_elements_at_0_K_eV": {"Li": -3.0, "Sr": -6.05}, "in_equilibrium_with": ["O₂ gas at 1000 K and 1 bar", "solid SrSb₂O₆ from the Materials Project", "solid LiAl₅O₈ from the Materials Project", "solid Li₂GeO₃ from the Materials Project", "solid LiAlGeO₄ from the Materials Project"]}, "unpaired_electrons": {"0": 1, "-1": 0}, "capture_of_a_carrier": {"charge_before": 0, "captures": "electron", "zero_phonon_line_eV": 3.76, "relaxation_energy_eV": 1.24, "mean_phonon_energy_meV": 60, "huang_rhys_factor": 20.6, "classical_barrier_to_nonradiative_capture_eV": 1.28, "emission_peak_if_radiative_eV": 2.52, "emission_width_at_300_K_eV": 0.71}}, "ground_state": {"method": "r²SCAN", "program": "our DFT code", "energy_above_hull_meV_per_atom": 0, "magnetic_order": "none"}, "notes_on_the_results": {"notes": ["Aligned by the mean electrostatic potential, HSE06's valence-band top lies 0.83 eV below r²SCAN's, and its conduction-band bottom 0.30 eV above r²SCAN's, whose gap is 4.34 eV with the supercell's settings. These values leave out spin–orbit coupling, which hardly changes the ground state's gap. Unless it is said below, a deep level stays put while those edges move, so its depth changes by that edge's shift.", "At the level (0/−1) the hole is localised on a single O (one with 1 Ge and 2 Sr neighbours). Its energy is taken from the orbital that it empties, in the distorted cell with that orbital filled, since r²SCAN would spread it out, and moves with the valence-band top from r²SCAN to HSE06. It isn't known whether the defect can turn positive, since no starting structure put a second hole into the first one's distortion.", "At a charge of −1, it has 5 O at 1.97 to 2.78 Å, where Sr had 8 O at 2.53 to 2.91 Å (of which 3 O are now 3.41 to 3.85 Å away), and lies 1.0 Å off the site. At a charge of 0 the defect has the localised hole. 83% of its orbital is on one O, with 6% on another O nearby. The first O's bond to Ge, of 1.72 Å, lengthens by 0.08 Å, and its 2 bonds to Sr, of 2.51 Å, lengthen by 0.14 Å.", "At a charge of 0 the defect can capture an electron from the conduction-band bottom, which frees 3.76 eV. The atoms then move, by 3.3 amu^½ Å in mass-weighted distance, and give 1.24 eV to phonons, so the emission peaks at 2.52 eV. Of that relaxation, 0.43 eV is the correction for the cell's size, mostly for the ions' polarisation beyond it. The motion and its forces are only those within the cell. By the forces that set off that motion, the phonons' mean energy is 60 meV, and so the Huang–Rhys factor is 21. That makes the band 0.64 eV wide at half its height in the cold, and 0.71 eV at 300 K. The two states' parabolas cross 1.3 eV up, which is the classical barrier to capture without light. Any error in HSE06's gap passes into these energies. Stiff modes rule the phonons' mean energy, so the Huang–Rhys factor is a lower bound. The electron is taken from its band's edge, though by this method it first traps itself in this crystal, by 0.36 eV, which would lower the zero-phonon line by as much. In our tests in GaN, this method's emission peaks were 0.15 to 0.9 eV too low.", "By this method a hole also traps itself in the perfect crystal, by 0.85 eV, so no more than the rest of its depth binds it to the defect.", "With the Fermi level at the valence-band top, the formation energy is 3.31 eV at a charge of +1. By these runs that charge is never stable, and in a larger cell the defect may not keep it.", "O₂ is taken as no richer than at 1000 K and 1 bar, and all else is at 0 K. With the Fermi level less than 1.48 eV below the conduction-band bottom its energy is below zero, so it would form until it had pushed the Fermi level back.", "Only the nearest neighbours are listed, so longer bonds may be left out. HSE06 often makes so wide a gap too narrow, by a few tenths of an eV or, in the widest, by over 2 eV, so levels may lie further from one edge or both than is given, and one just inside the true gap may be missed. The edges' error also passes into the formation energies of charged states, and of those with a shallow or localised carrier."]}, "run_times": {"this_property": ["Our DFT code, r²SCAN single point (23 atoms, 36 k-points): 21 s on 4 vCPUs (Intel Xeon Platinum 8259CL).", "Our DFT code, HSE06 single point with band energies (23 atoms, 36 k-points, bands at 2 k-points): 74 s on 16 vCPUs (AMD EPYC).", "Our DFT code, r²SCAN single point with band energies (23 atoms, 72 k-points, bands at 4 k-points): 18 s on 4 vCPUs (AMD EPYC).", "Our DFT code, r²SCAN DFPT Γ-point phonons, permittivity and Born charges with their ground state (23 atoms, 36 k-points, further k-points of its own for the field's response): 71 s on 16 vCPUs (AMD EPYC).", "pydefect, finite-size charge corrections, 22 runs: 2 to 5 s each on 4 vCPUs (AMD EPYC), summing to 70 s.", "Its runs, timed or not, include those on the perfect crystal, and any on an element, but not those behind its hull of competing phases."]}}